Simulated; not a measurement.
{"formula": "C14H17N3O4", "space_group": "P-1", "property": "relaxed structure and formation energy", "method": {"name": "r²SCAN+rVV10", "program": "dft", "known_error": "On molecular and organic crystals with hydrogen in our tests, none with a Hubbard U, it put 14 formation energies 0.1 eV per atom below their measured enthalpies, and made volumes 5% too small, on average. Its competing phases and elements may have used any of our builds. Put on one zero, their energies agreed within 0.13 meV per atom in nine of ten, but about one magnetic run in fifty ended in another state."}, "notes": ["The hull is built from a list of measured and predicted phases of these elements, in the same method. Most of those were relaxed by a learned potential and then loosely by DFT, which in a few left the potential's cell as it was.", "The formation energy leaves out zero-point energy, which matters with so much hydrogen, and in our tests those of compounds rich in N–H bonds lay 0.06 to 0.19 eV per atom below their measured enthalpies.", "The cohesive energy is relative to free atoms, and not to free molecules.", "An organic compound can lie far above the hull and still keep, since its bonds change only over high barriers.", "The groups are judged by their atoms' distances, and leave out bonds to metals.", "A label such as C1 counts that element's sites, in the structure's order.", "The formation energy is relative to graphite, H₂ molecules, O₂ molecules and N₂ molecules.", "Our list of phases has no other structure of this formula, so none was compared.", "In a crystal of molecules, the gap in r²SCAN+rVV10 was typically 35 to 45% narrower than by G₀W₀ in our tests."], "values": {"formation_energy_eV_per_atom": -0.284, "energy_above_hull_meV_per_atom": 173, "cohesive_energy_eV_per_atom": 4.85, "band_gap_eV": 3.11, "gap_is_direct": true, "least_direct_gap_eV": 3.11, "density_g_per_cm3": 1.44, "volume_Å3_per_atom": 8.85, "magnetic_order": "none", "covalent_groups_of_non_metals_per_formula_unit": {"C8H8O2": 1, "C6H9N3O2": 1}, "dimensions_of_bonding": 0, "is_polar": false, "nearest_neighbours_Å": {"H–N": 1.02, "H–O": 1.04, "C–H": 1.08, "C–O": 1.23, "C–N": 1.33, "C–C": 1.38}, "neighbours": {"C1, C4, C6, C9 and C11": "1 H at 1.08 to 1.09 Å and 2 C at 1.38 to 1.40 Å (C–C–C 115 to 121°)", "C2 and C7": "1 N at 1.33 to 1.34 Å, 1 O at 1.33 to 1.34 Å and 1 C at 1.38 to 1.40 Å", "C3 and C8": "3 C at 1.39 to 1.50 Å", "C5": "2 O at 1.23 and 1.31 Å (124° apart) and 1 C at 1.49 Å", "C10": "3 N (1 at 1.33, 1 at 1.34 and 1 at 1.35 Å)", "C12 and C14": "3 H at 1.08 to 1.09 Å and 1 O at 1.43 Å", "C13": "3 H at 1.09 Å and 1 C at 1.50 Å", "H1": "1 O at 1.04 Å, facing 1 N at 1.60 Å (O–H···N 172°)", "H2, H3, H4, H5, H6, H7, H8, H10, H11, H12, H13, H14, H16 and H17": "1 C at 1.08 to 1.09 Å", "H9": "1 N at 1.02 Å, facing 1 O at 1.86 Å (N–H···O 175°)", "H15": "1 N at 1.02 Å, facing 1 N at 2.06 Å (N–H···N 173°)", "O1": "1 H at 1.04 Å and 1 C at 1.31 Å", "O2 and O4": "2 C at 1.33 to 1.43 Å (117° apart)", "O3": "1 C at 1.23 Å", "N1 and N2": "2 C at 1.33 to 1.35 Å (116 to 117° apart)", "N3": "2 H at 1.02 Å (120° apart) and 1 C at 1.33 Å"}, "lowest_mixture_of_other_formulas": [{"formula": "NH3·H2O", "space_group": "Pbca", "share_of_atoms": 0.553, "formation_energy_eV_per_atom": -0.675}, {"formula": "C", "share_of_atoms": 0.368}, {"formula": "H2O", "space_group": "R-3", "share_of_atoms": 0.079, "formation_energy_eV_per_atom": -1.067, "structure_is_from": "the Materials Project"}], "energy_above_that_mixture_meV_per_atom": 173}, "structure": {"cell": {"a": 7.387, "b": 7.583, "c": 12.996, "alpha": 92.02, "beta": 75.22, "gamma": 74.17}, "sites": [["C", "2i", 0.0105, 0.2768, 0.0016], ["C", "2i", 0.0538, 0.5563, 0.6517], ["C", "2i", 0.0879, 0.0645, 0.1635], ["C", "2i", 0.1041, 0.861, 0.8414], ["C", "2i", 0.1318, 0.9513, 0.25], ["C", "2i", 0.1321, 0.3424, 0.3527], ["C", "2i", 0.1356, 0.2417, 0.4391], ["C", "2i", 0.1454, 0.7548, 0.9222], ["C", "2i", 0.2024, 0.2047, 0.0064], ["C", "2i", 0.1985, 0.6634, 0.5013], ["C", "2i", 0.2416, 0.0978, 0.087], ["C", "2i", 0.2465, 0.3323, 0.7321], ["C", "2i", 0.3516, 0.6756, 0.9282], ["C", "2i", 0.4805, 0.1371, 0.3844], ["H", "2i", 0.0077, 0.873, 0.3865], ["H", "2i", 0.0203, 0.6405, 0.0618], ["H", "2i", 0.2219, 0.888, 0.7813], ["H", "2i", 0.2168, 0.2418, 0.793], ["H", "2i", 0.2604, 0.3519, 0.2937], ["H", "2i", 0.3219, 0.2309, 0.9467], ["H", "2i", 0.3188, 0.2506, 0.6546], ["H", "2i", 0.3371, 0.4132, 0.752], ["H", "2i", 0.3465, 0.7407, 0.3649], ["H", "2i", 0.3635, 0.7067, 1.0086], ["H", "2i", 0.3899, 0.0397, 0.0921], ["H", "2i", 0.4007, 0.5253, 0.9103], ["H", "2i", 0.4047, 0.9436, 0.5838], ["H", "2i", 0.4532, 0.7308, 0.8717], ["H", "2i", 0.4952, 0.591, 0.4314], ["H", "2i", 0.4883, 0.0717, 0.3064], ["H", "2i", 0.4941, 0.2764, 0.378], ["O", "2i", 0.0246, 0.0509, 0.6748], ["O", "2i", 0.0592, 0.4507, 0.7314], ["O", "2i", 0.3005, 0.8691, 0.2499], ["O", "2i", 0.2992, 0.141, 0.4593], ["N", "2i", 0.0269, 0.7628, 0.4878], ["N", "2i", 0.2191, 0.5585, 0.5819], ["N", "2i", 0.3607, 0.6671, 0.4279]], "relaxed_in": "r²SCAN+rVV10", "before_relaxation": {"source": "a measured one from the Crystallography Open Database", "space_group": "P-1", "cell": {"a": 7.548, "b": 7.884, "c": 13.499, "alpha": 89, "beta": 75.05, "gamma": 73.05}, "sites": [["C", "2i", 0.005, 0.269, 0.0095], ["C", "2i", 0.0584, 0.5544, 0.649], ["C", "2i", 0.0796, 0.0657, 0.1697], ["C", "2i", 0.1064, 0.8573, 0.836], ["C", "2i", 0.1231, 0.9548, 0.2561], ["C", "2i", 0.1241, 0.3484, 0.3562], ["C", "2i", 0.1308, 0.2485, 0.44], ["C", "2i", 0.1469, 0.7554, 0.9169], ["C", "2i", 0.1913, 0.1948, 0.0144], ["C", "2i", 0.1948, 0.6596, 0.5021], ["C", "2i", 0.2294, 0.0919, 0.0949], ["C", "2i", 0.2496, 0.3371, 0.733], ["C", "2i", 0.3498, 0.6745, 0.9231], ["C", "2i", 0.4707, 0.1417, 0.3879], ["H", "2i", 0.0034, 0.8852, 0.3716], ["H", "2i", 0.0184, 0.6625, 0.0452], ["H", "2i", 0.2073, 0.8741, 0.7843], ["H", "2i", 0.2335, 0.2625, 0.7895], ["H", "2i", 0.2342, 0.351, 0.3064], ["H", "2i", 0.2919, 0.2137, 0.9635], ["H", "2i", 0.3085, 0.2644, 0.67], ["H", "2i", 0.3298, 0.4071, 0.7419], ["H", "2i", 0.342, 0.7276, 0.3791], ["H", "2i", 0.3545, 0.6822, 0.9932], ["H", "2i", 0.3553, 0.0411, 0.0982], ["H", "2i", 0.3938, 0.552, 0.8982], ["H", "2i", 0.4246, 0.9302, 0.5877], ["H", "2i", 0.4308, 0.7374, 0.8819], ["H", "2i", 0.463, 0.6029, 0.4367], ["H", "2i", 0.4747, 0.091, 0.3229], ["H", "2i", 0.4815, 0.2598, 0.3797], ["O", "2i", 0.0288, 0.0478, 0.6721], ["O", "2i", 0.0656, 0.4523, 0.7291], ["O", "2i", 0.2865, 0.8777, 0.2584], ["O", "2i", 0.2928, 0.1481, 0.4603], ["N", "2i", 0.0263, 0.7576, 0.4884], ["N", "2i", 0.219, 0.5554, 0.5811], ["N", "2i", 0.3517, 0.6639, 0.4309]]}}, "measured": ["Measured at an unlisted temperature: a = 7.548 Å, b = 7.884 Å, c = 13.499 Å, α = 89.00°, β = 75.05° and γ = 73.05° (Ebenezer and Muthiah, Crystal Growth & Design, 2012; COD 4506395). The relaxed volume is 9.2% smaller. In the measured cell, the relaxed fractional coordinates put every atom but H within 0.16 Å of its measured place, and every H within 0.34 Å. A measured place of H is often rough, above all where it was found with X-rays, which hardly see H and put it too near the atom that it is bonded to."], "notes_on_the_results": {"notes": ["DFT reaches this structure both by itself and after a learned potential has taken the relaxation's first steps. No distortion of lower symmetry was looked for, except any that an order of spins or orbitals brings, so the crystal may be unstable against one.", "Its volume ends 9% smaller than in the measured structure from which it began. The calculation leaves out thermal and zero-point expansion.", "The strongest bonds, judged by their lengths, form separate C₆H₉O₂N₃ and C₈H₈O₂ groups, and the shortest contact between those is H–N at 1.60 Å. Between atoms other than H it is O–N at 2.63 Å.", "No moments survive from a start with parallel spins.", "The band gap is direct, at the zone-boundary point k = (0.5, 0, 0). The valence bands are as high at the zone-boundary point k = (0, 0.5, −0.5), to within 0.01 eV. Here k is in the reciprocal axes of the conventional cell."]}, "run_times": {"relaxation_and_ground_state": ["The learned potential PET-MAD, first guess at the structure, which DFT may not use (76 atoms): 58 s on 4 vCPUs (AMD EPYC).", "r²SCAN+rVV10 single point, 2 runs (76 atoms, 18 k-points, spin-polarised): 31 to 35 s each on 16 vCPUs (Intel Xeon).", "r²SCAN+rVV10 relaxation, 5 runs (76 atoms): from 15 s (18 k-points, 2 steps) to 1.7 min (18 k-points, 15 steps) on 16 vCPUs (Intel Xeon), summing to 4.0 min.", "r²SCAN+rVV10 single point with band energies, 2 runs (76 atoms, 18 k-points): 36 s (bands at 45 k-points) and 37 s (bands at 74 k-points) on 16 vCPUs (Intel Xeon).", "Together these used 1.8 vCPU-hours."]}}